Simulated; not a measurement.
{"material": "amorphous SiO₂/largely crystalline HfO₂ with an oxide layer of 75% Pm and 25% Lu", "family": "dipole layers between amorphous silica and largely crystalline hafnia", "design": {"dopant": "Pm", "codopant": "Lu", "share": 25}, "added_cations_1e14_per_cm2": {"Lu": 1.81, "Pm": 5.44}, "method": "Learned potentials made this structure. NEP89 quenched the two films, and PET-MAD relaxed them, and then, with every mass set to 25 u, melted the middle of the stack at 5000 K, held it at 3200 K for 4.5 ps, cooled it to 1400 K in 9 ps and then to 100 K, and relaxed it. r²SCAN in our DFT code at 500 eV (PAW, Γ point, dipole correction) then relaxed it for up to 12 steps, towards 0.12 eV/Å. Atoms tagged 0 stayed where the potentials put them, and those tagged 2 moved as one body. The undoped stacks' and crystalline oxides' values were calculated beforehand in our DFT code, with the same PAW files. A threshold shift is the vacuum step of a blank, which is the same stack with a layer of HfO₂, less this stack's. The learned potential is poor for open 4f shells, so it melted La in place of Pm, and only the DFT relaxation tells the two apart. There Pm is trivalent, with its 4f electrons held in the core, so their levels are left out of the gap.", "check_against_measurements": "This method missed its check: for six elements, differences between mean shifts were 0.32 V off, where 0.25 was allowed and predicting no change gives 0.44. That supports a large change's direction, and not its size. The other quantities are unchecked. No measured shift was compared for Lu. No measured shift was compared for Pm.", "limits": "There is no silicon channel, gate metal or fixed charge, and the layer was put at the interface by hand. The potentials have no explicit long-range electrostatics. PET-MAD's energies favour large dipoles more than r²SCAN's do, so it probably exaggerates differences between layers. The slab's free faces can set its gap. The melt's height is fixed by an assumed volume for each oxide, which the added thickness mostly repeats.", "note": "This is one small glass. Its step scatters from glass to glass by 0.6 to 1.2 V, depending on the layer, so only the mean of many is a prediction. A state's shares are as our DFT code divides it among the atoms, and another division would give other shares.", "caution": "Some of these results are doubtful; see the notes after them.", "zero_of_the_shifts": "The blank only adds HfO₂ to HfO₂, which should shift nothing, yet its vacuum step lies 0.26 ± 0.05 V from that of the stack with no layer, for an unknown cause. So the zero of these shifts is unsure by about that much, and those from the blank were mostly more negative than the measured ones.", "threshold_shift_of_all_cells_V": {"mean": -0.465, "standard_error": 0.071, "cells": 128, "mean_from_the_stack_with_no_layer": -0.201}, "r2SCAN": {"vacuum_step_hafnia_less_silica_eV": -0.256, "slab_gap_eV": 3.941, "highest_filled_state_shares": {"O": 0.94, "Si": 0.0, "Hf": 0.05, "Pm": 0.01, "Lu": 0.0}, "lowest_empty_state_shares": {"O": 0.68, "Si": 0.26, "Hf": 0.01, "Pm": 0.04, "Lu": 0.01}, "threshold_shift_V": -1.332, "largest_force_left_eV_per_angstrom": 0.311, "dopants": {"Lu": {"effective_coordination_number": 4.21, "oxygen_bond_angstrom": 2.146, "share_of_its_oxygens_on_Si": 0.7, "share_of_its_oxygens_on_Hf": 0.3}, "Pm": {"effective_coordination_number": 5.77, "oxygen_bond_angstrom": 2.404, "share_of_its_oxygens_on_Si": 0.48, "share_of_its_oxygens_on_Hf": 0.58}}, "Si_O_Si_bridges": 39, "oxygens_on_one_Si": 17, "O_O_bonds": 0}, "structure_from_the_learned_potentials": {"cell_angstrom": [10.5, 10.5, 29.0], "elements": "O Si O O Si O O O O O O O Si Si O O Si Si O O Si O O O O O O Si Si O Si Si O Si Si Si O Si O O O Si Si O O O O O Si Si O O Si Si O O O O O O Si O O O O Si O O O O Si O O O O Hf O O Hf O O O O O O O Hf O O O O O O Hf O O O O Hf O O O Hf Hf O O Hf Hf O O O O O O O O Hf O Hf O Hf Hf O Hf O Hf O Hf O Hf Hf O Hf O O Hf O Hf Hf O O Hf O Hf Pm O Lu O O O O Pm O Lu O Pm Pm O Pm O Pm O O O", "tags": "11101010001001110000010010011111101100010101111100010010000101001011001012222211221111222121212211221211112221111112122212222121211121212221121111111111111111111111", "positions_angstrom": [[10.362, 4.193, 9.762], [0.733, 8.504, 10.879], [9.86, 0.212, 13.001], [10.174, 3.996, 5.213], [5.205, 4.36, 11.859], [6.128, 1.006, 5.691], [7.43, 1.218, 10.165], [4.032, 7.667, 8.315], [0.287, 7.834, 7.529], [8.171, 8.088, 7.879], [5.473, 10.135, 12.522], [9.475, 1.37, 5.605], [5.433, 10.312, 6.586], [3.801, 3.492, 9.338], [9.938, 8.525, 9.862], [8.313, 8.629, 15.097], [9.619, 8.668, 8.279], [2.504, 10.096, 6.847], [2.319, 4.42, 5.592], [2.261, 8.677, 6.045], [0.765, 8.012, 5.985], [7.195, 6.999, 10.026], [1.303, 0.606, 6.474], [10.314, 9.224, 5.374], [6.642, 5.156, 11.87], [5.412, 8.695, 6.268], [7.575, 3.194, 5.515], [2.311, 1.348, 14.455], [4.658, 8.798, 12.06], [0.124, 2.148, 11.259], [6.903, 6.727, 11.597], [7.404, 9.282, 16.387], [6.107, 8.368, 16.669], [4.936, 7.294, 7.01], [0.89, 3.57, 10.846], [0.502, 0.765, 12.034], [6.409, 2.52, 7.818], [6.594, 1.3, 8.879], [6.242, 6.45, 7.458], [4.577, 2.023, 9.418], [8.523, 5.543, 8.437], [8.284, 7.119, 14.287], [10.264, 0.127, 6.258], [5.558, 2.776, 12.124], [3.92, 1.457, 14.408], [3.486, 8.422, 13.079], [2.364, 3.143, 10.143], [0.935, 4.709, 16.688], [9.132, 2.937, 5.922], [0.816, 5.0, 5.846], [6.099, 10.469, 8.068], [2.03, 7.825, 10.072], [6.217, 2.586, 6.192], [9.75, 4.507, 8.311], [1.853, 1.26, 12.852], [9.269, 3.171, 7.526], [0.504, 5.069, 7.444], [4.152, 6.164, 6.134], [0.719, 6.55, 5.281], [4.101, 9.312, 10.533], [3.755, 4.588, 6.365], [1.114, 4.527, 12.107], [2.544, 9.824, 8.439], [3.454, 4.271, 7.928], [1.097, 10.122, 11.046], [7.463, 6.754, 8.45], [4.64, 4.503, 10.289], [4.073, 4.945, 12.821], [3.888, 0.28, 6.445], [4.923, 3.544, 5.866], [3.206, 8.632, 9.32], [9.679, 10.195, 7.721], [1.91, 10.441, 15.117], [2.578, 2.467, 21.767], [10.352, 2.458, 21.961], [3.982, 7.708, 22.257], [2.61, 0.71, 23.718], [7.862, 0.71, 23.718], [7.916, 2.02, 16.047], [3.067, 6.073, 18.015], [10.346, 5.955, 21.966], [7.856, 4.209, 23.732], [1.074, 4.434, 19.611], [3.818, 3.918, 20.164], [3.571, 7.526, 16.144], [9.469, 0.836, 16.022], [9.229, 4.205, 22.257], [2.606, 4.207, 23.727], [0.171, 0.704, 23.776], [1.921, 5.846, 14.659], [2.57, 5.953, 21.77], [3.816, 7.601, 20.038], [7.819, 5.953, 21.771], [7.214, 5.726, 19.688], [7.829, 2.469, 21.771], [10.353, 9.453, 21.958], [6.476, 3.865, 19.863], [6.41, 7.749, 19.468], [1.32, 2.458, 23.349], [7.859, 7.706, 23.722], [1.165, 10.269, 18.843], [5.418, 7.713, 23.787], [4.742, 7.425, 18.075], [10.427, 8.583, 18.639], [3.691, 0.842, 20.133], [8.904, 4.374, 20.111], [3.982, 4.209, 22.256], [6.571, 2.461, 23.354], [5.099, 9.458, 21.965], [6.099, 3.536, 15.745], [8.996, 0.548, 20.145], [1.358, 8.034, 19.97], [8.328, 9.359, 17.761], [8.266, 2.553, 14.077], [3.846, 2.504, 17.805], [0.168, 7.706, 23.782], [5.048, 2.474, 19.397], [5.422, 0.709, 23.779], [9.234, 7.704, 22.254], [5.415, 4.209, 23.785], [10.046, 4.615, 18.167], [3.988, 0.711, 22.253], [2.607, 7.706, 23.724], [6.566, 5.958, 23.357], [5.103, 2.462, 21.964], [8.186, 2.365, 19.595], [5.095, 5.961, 21.97], [2.834, 9.512, 19.633], [2.576, 9.457, 21.768], [2.075, 6.141, 19.735], [1.713, 6.665, 16.486], [9.042, 8.048, 20.047], [1.319, 9.454, 23.349], [3.96, 9.353, 18.002], [7.828, 9.456, 21.769], [7.463, 9.55, 19.734], [0.165, 4.205, 23.783], [9.239, 0.706, 22.251], [6.569, 9.458, 23.351], [8.337, 5.805, 18.041], [7.147, 2.377, 17.896], [1.315, 5.953, 23.353], [0.448, 6.573, 18.328], [7.112, 5.067, 16.469], [4.227, 9.574, 15.527], [6.428, 0.808, 19.769], [10.366, 9.787, 15.098], [7.065, 6.296, 14.945], [1.738, 2.69, 15.081], [5.791, 5.645, 17.894], [8.844, 3.946, 16.353], [3.824, 3.691, 15.887], [9.678, 6.419, 14.556], [2.373, 6.369, 12.751], [0.673, 7.71, 12.233], [1.707, 2.282, 19.439], [7.522, 1.235, 12.594], [0.565, 8.389, 16.607], [3.939, 1.251, 11.606], [7.959, 7.34, 12.676], [10.472, 4.22, 14.524], [9.946, 2.612, 18.552], [5.495, 7.472, 11.808], [6.8, 0.19, 15.787]]}, "structure_after_r2SCAN": {"cell_angstrom": [10.5, 10.5, 29.0], "elements": "O Si O O Si O O O O O O O Si Si O O Si Si O O Si O O O O O O Si Si O Si Si O Si Si Si O Si O O O Si Si O O O O O Si Si O O Si Si O O O O O O Si O O O O Si O O O O Si O O O O Hf O O Hf O O O O O O O Hf O O O O O O Hf O O O O Hf O O O Hf Hf O O Hf Hf O O O O O O O O Hf O Hf O Hf Hf O Hf O Hf O Hf O Hf Hf O Hf O O Hf O Hf Hf O O Hf O Hf Pm O Lu O O O O Pm O Lu O Pm Pm O Pm O Pm O O O", "tags": "11101010001001110000010010011111101100010101111100010010000101001011001012222211221111222121212211221211112221111112122212222121211121212221121111111111111111111111", "positions_angstrom": [[10.378, 4.266, 9.749], [0.702, 8.428, 10.844], [9.658, 0.293, 12.762], [10.174, 3.996, 5.213], [5.176, 4.319, 11.829], [6.128, 1.006, 5.691], [7.482, 1.212, 10.13], [4.032, 7.667, 8.315], [0.287, 7.834, 7.529], [8.171, 8.088, 7.879], [5.42, 10.199, 12.376], [9.475, 1.37, 5.605], [5.433, 10.312, 6.586], [3.809, 3.456, 9.325], [9.893, 8.472, 9.856], [8.102, 8.714, 14.765], [9.619, 8.668, 8.279], [2.504, 10.096, 6.847], [2.319, 4.42, 5.592], [2.261, 8.677, 6.045], [0.765, 8.012, 5.985], [7.097, 6.987, 9.986], [1.303, 0.606, 6.474], [10.314, 9.224, 5.374], [6.6, 5.14, 11.848], [5.412, 8.695, 6.268], [7.575, 3.194, 5.515], [2.147, 1.475, 14.214], [4.656, 8.815, 11.999], [0.031, 2.059, 10.909], [6.906, 6.698, 11.56], [6.971, 9.36, 15.878], [5.618, 8.498, 16.068], [4.936, 7.294, 7.01], [0.855, 3.486, 10.764], [0.363, 0.76, 11.814], [6.409, 2.52, 7.818], [6.594, 1.3, 8.879], [6.242, 6.45, 7.458], [4.593, 1.99, 9.412], [8.523, 5.543, 8.437], [8.282, 7.187, 14.082], [10.264, 0.127, 6.258], [5.471, 2.719, 12.042], [3.729, 1.28, 14.022], [3.453, 8.459, 12.995], [2.363, 3.097, 10.118], [0.407, 4.684, 16.427], [9.132, 2.937, 5.922], [0.816, 5.0, 5.846], [6.099, 10.469, 8.068], [1.993, 7.77, 10.017], [6.217, 2.586, 6.192], [9.75, 4.507, 8.311], [1.665, 1.372, 12.617], [9.269, 3.171, 7.526], [0.504, 5.069, 7.444], [4.152, 6.164, 6.134], [0.719, 6.55, 5.281], [4.07, 9.28, 10.491], [3.755, 4.588, 6.365], [1.005, 4.37, 12.092], [2.544, 9.824, 8.439], [3.454, 4.271, 7.928], [1.05, 10.039, 11.002], [7.463, 6.754, 8.45], [4.628, 4.492, 10.254], [4.02, 4.957, 12.742], [3.888, 0.28, 6.445], [4.923, 3.544, 5.866], [3.171, 8.606, 9.302], [9.679, 10.195, 7.721], [1.59, 10.642, 14.929], [1.878, 2.545, 21.309], [9.652, 2.537, 21.503], [3.282, 7.786, 21.799], [1.91, 0.788, 23.26], [7.161, 0.789, 23.26], [7.474, 2.179, 15.651], [2.438, 6.06, 17.534], [9.646, 6.033, 21.508], [7.156, 4.288, 23.274], [0.417, 4.535, 19.273], [3.126, 4.02, 19.726], [2.804, 7.727, 15.812], [9.177, 1.215, 15.768], [8.528, 4.284, 21.799], [1.906, 4.285, 23.269], [-0.529, 0.782, 23.318], [1.725, 5.647, 14.524], [1.869, 6.031, 21.312], [3.167, 7.653, 19.545], [7.119, 6.031, 21.313], [6.561, 5.821, 19.273], [7.128, 2.547, 21.313], [9.652, 9.532, 21.5], [5.785, 3.993, 19.338], [5.749, 7.784, 18.953], [0.619, 2.536, 22.891], [7.158, 7.784, 23.264], [0.566, 10.454, 18.487], [4.717, 7.791, 23.329], [4.054, 7.498, 17.603], [9.81, 8.744, 18.294], [3.024, 0.947, 19.694], [8.222, 4.45, 19.682], [3.282, 4.288, 21.798], [5.87, 2.539, 22.896], [4.398, 9.536, 21.507], [5.595, 3.677, 15.302], [8.325, 0.57, 19.675], [0.758, 8.133, 19.494], [7.744, 9.483, 17.331], [8.094, 2.707, 13.737], [3.18, 2.65, 17.456], [-0.533, 7.785, 23.324], [4.402, 2.542, 19.013], [4.722, 0.788, 23.321], [8.534, 7.782, 21.796], [4.714, 4.288, 23.328], [9.407, 4.701, 17.83], [3.287, 0.79, 21.795], [1.906, 7.784, 23.266], [5.866, 6.037, 22.899], [4.403, 2.54, 21.506], [7.576, 2.415, 19.154], [4.395, 6.039, 21.512], [2.229, 9.629, 19.164], [1.876, 9.535, 21.31], [1.448, 6.208, 19.269], [0.97, 6.751, 16.056], [8.357, 8.103, 19.616], [0.618, 9.532, 22.891], [3.479, 9.485, 17.598], [7.128, 9.535, 21.312], [6.778, 9.618, 19.267], [-0.536, 4.283, 23.325], [8.538, 0.784, 21.794], [5.868, 9.536, 22.893], [7.67, 5.888, 17.65], [6.598, 2.404, 17.451], [0.614, 6.032, 22.895], [-0.209, 6.658, 17.888], [6.607, 5.191, 15.986], [3.791, 9.628, 15.141], [5.762, 0.874, 19.331], [10.036, 10.114, 14.924], [6.955, 6.397, 14.518], [1.648, 2.857, 14.803], [5.044, 5.741, 17.155], [8.352, 4.079, 16.0], [3.354, 4.206, 15.85], [9.647, 6.496, 14.571], [2.256, 6.219, 12.663], [0.632, 7.612, 12.182], [1.14, 2.426, 18.983], [7.346, 1.18, 12.433], [0.011, 8.6, 16.347], [3.837, 1.23, 11.583], [8.145, 7.28, 12.444], [10.19, 4.084, 14.365], [9.371, 2.689, 18.229], [5.58, 7.536, 11.895], [6.584, 0.29, 15.162]]}, "notes_on_the_results": {"known_limit": "Where our DFT code holds a lanthanide's 4f shell in the core, it uses pslibrary's PAW files with an added f projector. That projector was set by agreement with VASP, so a repeat in VASP isn't wholly independent. "}, "run_times": ["melt and quench of 2 cells with the learned potential PET-MAD, 64 runs (164 atoms): 3,929 to 6,379 s each on 4 vCPUs (AMD EPYC).", "r²SCAN relaxation in our DFT code, 128 runs (164 atoms): 197 to 1,053 s each on 16 vCPUs (AMD EPYC, Intel Xeon).", "HSE06 single point in our DFT code, 4 runs (164 atoms): 778 to 956 s each on 16 vCPUs (AMD EPYC, Intel Xeon)."]}